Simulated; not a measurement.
{"formula": "Sr2TiO3F2", "space_group": "P4/nmm", "property": "doping limits", "method": {"name": "r²SCAN supercells of the charged native defects, at one k-point, corrected for their size, and set against HSE06's band edges", "program": "VASP 6.6.1, with our DFT code for the band edges and the permittivity, and pydefect 0.10.1 for the correction", "known_error": "Where two crystals' limits differed by 0.75 eV or more, the one with the lower value had reached the higher measured carrier density in 26 of 26 p-type pairs, mostly against three oxides, and 36 of 47 n-type ones, and in wide gaps the limits can be too hopeful by 0.7 eV or more."}, "notes": ["The limits are from vacancies of Sr, Ti, O and F; interstitial Sr, Ti, O and F; the antisites F on O, F on Sr, F on Ti, O on Sr, O on Ti, Sr on F, Sr on O, Ti on F, Ti on O, Ti on Sr, O on F and Sr on Ti. Net charges are in brackets, with any spin. With its electrons paired, each is taken at its usual charges, or, if it has none, at growing charges of both signs, up to one that is too great for it, and beyond 4 only as far as its ions' full charges lead. Unpaired electrons are tried where one of those states has a level for them. A listed state needn't be the defect's stable one anywhere in the gap, and at a high charge may include carriers that the host traps beside it. The supercell has 128 atoms, and its images lie 10.7 Å apart. There, at one mean-value k-point, away from Γ, VASP relaxed 159 defect structures with PBEsol, and then, with r²SCAN, each defect's best at each charge that it held. A relaxation stops, often at its first step in the second functional, once it is predicted to gain under 4 meV more in the first or 8 meV in the second, and that gain is counted. One that runs out of steps may have up to 50 meV left. The size correction (after Kumagai and Oba) uses a static permittivity of 10 to 22 by axis.", "A limit is the Fermi level at which the first of these native defects costs nothing, and says nothing of whether a dopant dissolves or is shallow. The growth may be as rich in F as the element is at 0 K, and isn't limited by the hot gas.", "The remaining notes are on the crystal's structure and ground state.", "The gap in r²SCAN is typically 20 to 30% too narrow, by our tests."], "caution": "Some of these results are doubtful; see the notes after them.", "structure": {"origin_choice": 2, "cell": {"a": 3.778, "c": 15.694}, "sites": [["Sr", "2c", 0.25, 0.25, 0.0967], ["Sr", "2c", 0.25, 0.25, 0.3966], ["Ti", "2c", 0.25, 0.25, 0.7372], ["O", "2c", 0.25, 0.25, 0.8484], ["O", "4f", 0.75, 0.25, 0.2948], ["F", "2a", 0.75, 0.25, 0], ["F", "2c", 0.25, 0.25, 0.5566]], "relaxed_in": "r²SCAN", "starting_structure": "a calculated one from the Materials Cloud three-dimensional crystals database, as copied in the data set Massive Atomic Diversity"}, "values": {"host_band_gap_eV": 3.96, "p_type_limit_above_valence_band_eV": null, "n_type_limit_below_conduction_band_eV": -0.03, "growth_for_these_limits": "the best for each doping", "are_only_lower_bounds": true}, "ground_state": {"method": "r²SCAN", "program": "our DFT code", "energy_above_hull_meV_per_atom": 75, "magnetic_order": "none"}, "notes_on_the_results": {"notes": ["Aligned by the mean electrostatic potential, HSE06's valence-band top lies 0.73 eV below r²SCAN's, and its conduction-band bottom 0.52 eV above r²SCAN's, whose gap is 2.70 eV with the supercell's settings. HSE06 can make a gap this wide too narrow, and both limits too hopeful. In our tests the limits were up to 0.7 eV too hopeful in main-group oxides and nitrides, and the gaps fell shortest in salts, while those of titanates and a tantalate were about right. The chemical potentials are bounded by the crystal's competing phases, calculated in our DFT code with r²SCAN at 0 K, and by O₂ at 1000 K and 1 bar, with free energies from CODATA and the NIST-JANAF tables. Any lower form of its own formula is ignored. These energies put the crystal 75 meV per atom above its competing phases of other formulas, so it is taken as level with them, which narrows the chemical potentials' range or fixes them. No growth is in equilibrium with so unstable a crystal. Its own atoms' chemical potentials are on average 0.07 eV higher than those that are used, and one element's may be many times that, which could shift a limit either way.", "p-type limit: not settled, since a calculation gave no energy for interstitial F (+), interstitial Ti (4+) and Ti on Sr (2+), which might pin first. The structures that did settle put it at 1.20 eV or more, counted from the valence-band top into the gap. With the Fermi level at that value, the F vacancy (+) costs nothing. This is with chemical potentials, counted from the elements at 0 K, of −6.19 eV for Sr, −7.78 eV for Ti, −1.10 eV for O and −3.27 eV for F, in equilibrium with O₂ gas at 1000 K and 1 bar, solid SrF₂ from the Materials Project, solid SrTiO₃ from the Materials Project and solid TiO₂ from the Materials Project.", "In that growth, with the Fermi level at the valence-band top, the formation energies, in the order in which the donors would pin it, are −1.20 eV for the F vacancy (+), −1.09 eV for F on O (+), −0.64 eV for the O vacancy (2+), −0.87 eV for Sr on F (3+), 1.26 eV for Ti on O (6+), 1.25 eV for Ti on F (4+, spin 1/2), 2.38 eV for Ti on O (5+, spin 1/2), 2.19 eV for Sr on O (4+), 4.70 eV for Ti on F (5+), 1.88 eV for interstitial Sr (2+), 4.37 eV for Ti on O (4+), 3.31 eV for Ti on F (3+), 4.25 eV for Sr on O (3+, spin 1/2), 1.85 eV for the O vacancy (+, spin 1/2), 6.27 eV for Ti on O (3+, spin 1/2), 6.96 eV for Sr on O (2+), 8.55 eV for Ti on O (2+, spin 1), 11.86 eV for Ti on F (2+, spin 1/2), 11.70 eV for Ti on O (+, spin 1/2) and 13.70 eV for Ti on F (+, spin 2). Where a defect costs more at a greater charge, by these energies it never takes that charge with the Fermi level in the gap. Around the F vacancy (+), its 4 nearest Sr (at first 2.42 Å away) move about 0.2 Å outwards, and its 4 nearest F (at first 2.67 Å away) move about 0.25 Å inwards.", "n-type limit: −0.03 eV, counted from the conduction-band bottom into the gap, and so inside the band. Only with the Fermi level there would O on F (−) cost nothing. In a gap this wide, the error in that edge leaves it open whether n-type doping is hindered. This is with chemical potentials, counted from the elements at 0 K, of −1.10 eV for Sr, −0.33 eV for Ti, −5.28 eV for O and −5.81 eV for F, in equilibrium with solid SrF₂ from the Materials Project, solid SrTiO₃ from the Materials Project, solid TiO from the Materials Project and solid Ti₂O from the Materials Project.", "In that growth, with the Fermi level at the conduction-band bottom, the formation energies, in the order in which the acceptors would pin it, are 0.03 eV for O on F (−), 0.18 eV for interstitial F (−), 0.92 eV for the Sr vacancy (2−), 2.44 eV for O on Sr (4−), 1.61 eV for interstitial O (2−), 0.95 eV for the F vacancy (−), 5.45 eV for the Ti vacancy (4−), 2.88 eV for Sr on Ti (2−), 5.14 eV for F on Sr (3−), 5.85 eV for O on Sr (3−, spin 1/2), 6.41 eV for the Ti vacancy (3−, spin 1/2), 11.14 eV for O on Ti (4−), 6.99 eV for O on Sr (2−), 11.20 eV for F on Ti (3−), 3.84 eV for the Sr vacancy (−, spin 1/2), 11.64 eV for O on Ti (3−, spin 1/2), 4.02 eV for interstitial O (−, spin 1/2), 7.09 eV for Ti on F (−, spin 1), 14.28 eV for O on Ti (2−), 14.37 eV for F on Ti (2−, spin 1/2), 9.36 eV for F on Sr (−), 16.01 eV for O on Ti (−, spin 1/2) and 18.25 eV for F on Ti (−). For a lower form of F on Sr (3−), F on Sr (2−), F on Ti (5−) and Sr on Ti (−) there is only a rough estimate from PBEsol, by which each would pin the Fermi level later. O on F (−) has 5 Sr at 2.52 to 2.62 Å, 1 Ti at 2.64 Å and 4 O at 2.97 Å, where F had 5 Sr at 2.51 to 2.77 Å, 1 Ti at 2.83 Å and 4 O at 3.00 Å.", "F on Sr (+), F on Ti (+), O on Sr (2+), O on Sr (+), O on Ti (2+), O on Ti (+) and O on Sr (−) are left out, since each doesn't hold that charge here, and takes electrons from the valence band or from distant atoms. Interstitial Sr (+), Sr on F (+), Sr on O (+), O on Ti (6−), O on Ti (5−), Sr on F (−), Sr on O (2−), Sr on O (−), Ti on F (3−), Ti on O (2−) and Ti on O (−) are left out, since each doesn't hold that charge here, and gives electrons to the conduction band or to distant atoms. Ti on F (2−) is left out, since it gave no energy, so a limit may in truth lie deeper in the gap. Whether a defect holds a charge was tested only in PBEsol or r²SCAN, so a state that is left out might be held with the Fermi level between r²SCAN's band edge and HSE06's. The n-type limit lies beyond r²SCAN's own band edge, so such a state could pin the Fermi level sooner. One of the runs for each of F on Sr (+), O on Sr (2+), Sr on O (4+), Ti on F (+, spin 2), Ti on F (5+), Ti on O (4+), F on Sr (−), F on Sr (3−), O on Sr (4−) and Ti on F (−, spin 1) gave no usable energy, so a cheaper form may have been missed. A hole or an electron in a wide orbital that is made of a band's own states is taken to move with that band's edge from r²SCAN to HSE06. The formation energies above include that change, which is 1.47 eV for F on Ti (−), 0.73 eV for F on Ti (2−, spin 1/2) and 0.73 eV for O on Sr (3−, spin 1/2)."]}, "run_times": {"this_property": ["Our DFT code, r²SCAN single point (16 atoms, 36 k-points): 7 s on 4 vCPUs (AMD EPYC).", "Our DFT code, HSE06 single point with band energies (16 atoms, 36 k-points, bands at 2 k-points): 45 s on 16 vCPUs (AMD EPYC).", "Our DFT code, r²SCAN single point with band energies (16 atoms, 98 k-points, bands at 4 k-points): 12 s on 4 vCPUs (AMD EPYC).", "Our DFT code, r²SCAN DFPT Γ-point phonons, permittivity and Born charges with their ground state (16 atoms, 36 k-points, further k-points of its own for the field's response): 26 s on 16 vCPUs (AMD EPYC).", "pydefect, finite-size charge corrections, 189 runs: 2 to 6 s each on 4 vCPUs, summing to 9.6 min.", "Its runs, timed or not, include those on the perfect crystal, and any on an element, but not those behind its hull of competing phases."]}}